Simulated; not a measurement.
{"formula": "Nb6CoSn2", "space_group": "P-62m", "property": "Mössbauer parameters", "of": {"nucleus": "119Sn"}, "method": {"name": "r²SCAN", "program": "dft", "known_error": "In our tests its isomer shifts missed 27 measured ones by 0.12 mm/s on average, and its splittings were typically a quarter off, and too large for tin(II)."}, "notes": ["The parameters are for atoms at rest. Velocities are for the γ ray of 23.87 keV. The splitting has the sign of eQVzz, for the excited level's tabulated quadrupole moment Q of −132 mb (Stone, IAEA, INDC(NDS)-0833, 2021).", "The hyperfine field rests on the calculated magnetic order, leaves out its orbital and dipolar parts, and isn't given as a value. At Sb in Pd₂MnSb it was 15% too large (Phys. Rev. C 13, OSTI 7362589).", "The isomer shift is against CaSnO₃ or SnO₂, from the density at the nucleus by a straight line that is fitted to the measured shifts of 27 sites. How well it ranks similar crystals hasn't been tested.", "Spin–orbit coupling is left out, which can move the gradients at and beside Sn. In our tests it moved some heavy elements' by next to nothing, and Bi's in Bi₂Se₃ by over half.", "The gradients are those of the magnetic state, whose order, uneven filling of the orbitals or slight distortion can give a site a gradient or an asymmetry that the structure's symmetry forbids.", "The remaining notes are on the crystal's structure and ground state.", "r²SCAN puts the magnetic metals Cr, Fe and Co too low in energy beside many of their compounds, so one that has been made can seem unstable, most of all where that element is among its competing phases."], "caution": "The crystal's structure or ground state is in some doubt; see the notes after the results.", "values": {"sites": {"Sn": {"isomer_shift_mm_per_s": 1.62, "quadrupole_splitting_mm_per_s": -0.94, "Vzz_1e21_V_per_m2": 11.4, "asymmetry": 0, "Vzz_axis": "along c", "contact_hyperfine_field_T": null}}}, "structure": {"cell": {"a": 7.413, "c": 3.449}, "sites": [["Nb", "3f", 0.3864, 0, 0], ["Nb", "3g", 0.759, 0, 0.5], ["Co", "1a", 0, 0, 0], ["Sn", "2d", "1/3", "2/3", 0.5]], "relaxed_in": "r²SCAN", "starting_structure": "a calculated one from the Alexandria database"}, "ground_state": {"method": "r²SCAN", "program": "dft", "energy_above_hull_meV_per_atom": 104, "magnetic_order": "antiferromagnetic"}, "notes_on_the_results": {"notes": ["At Sn the calculation gives a contact hyperfine field of zero.", "By Löwdin's projections, Sn's valence shell holds 1.24 s and 3.01 p electrons, of which the p orbital along the axis of Vzz holds 0.91 electrons, and the two across it 1.05 each on average. These counts move charge from anions to cations, so they compare only between sites with like neighbours, and to about 0.03 electron. In our tests an imbalance of under 0.2 electron followed the gradient poorly. In a few test crystals an s electron was worth about +3.6 mm/s of shift, and a p electron −0.4.", "The remaining notes are on the crystal's structure and ground state.", "DFT often gives a metal weak moments that the real one lacks, so this one's may not be real."]}, "run_times": {"this_property": ["r²SCAN single point with electric field gradients, 2 runs (18 atoms, spin-polarised): 42 s (7×7×7 k-mesh) and 85 s (9×9×9 k-mesh) on 16 vCPUs (AMD EPYC).", "r²SCAN single point (18 atoms, 7×7×7 k-mesh, spin-polarised): 62 s on 16 vCPUs (AMD EPYC).", "Together these used 50 vCPU-minutes."]}}